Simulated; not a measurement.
{"formula": "Ac3O4At", "space_group": "P4/mmm", "property": "refractive index and optical absorption", "method": {"name": "r²SCAN by independent particles, moved to HSE06's gap, without excitons, local fields, phonons or spin–orbit coupling", "program": "dft", "known_error": "In our tests on 54 crystals with direct gaps over 1.2 eV, it missed the refractive index measured below the gap by 3% on average, while Abbe numbers were about a quarter too high, and absorption near the edge was often only half the measured."}, "notes": ["If p, d or f levels of At form a band edge, spin–orbit coupling mixes them, which can shrink the spread between polarisations.", "The onsets share the error of HSE06's gap. We have no test against measurement on compounds of Po or At, and in our tests on 56 of Tl, Pb or Bi, HSE06 without spin–orbit coupling missed the measured gap by 0.5 eV on average, and was usually too wide.", "The remaining notes are on the crystal's structure and ground state.", "Nearly all the compounds of At from which the hull is built are copies of like elements' compounds, so a missing competing phase is likelier than usual.", "Spin–orbit coupling, left out unless a result names it, is strong in At. In our r²SCAN tests it raised four astatides' formation energies by 0.2 eV per At atom, lowered KAtF₄'s by as much, and narrowed the astatides' gaps by up to 0.9 eV.", "The gap in r²SCAN is typically 20 to 30% too narrow, by our tests.", "With spin–orbit coupling a gap in r²SCAN is usually too narrow, so it needn't be nearer the real one than the gap without."], "caution": "Some of these results are doubtful; see the notes after them.", "structure": {"cell": {"a": 4.289, "c": 10.311}, "sites": [["Ac", "1a", 0, 0, 0], ["Ac", "2h", 0.5, 0.5, 0.2523], ["O", "4i", 0, 0.5, 0.1491], ["At", "1b", 0, 0, 0.5]], "relaxed_in": "r²SCAN", "starting_structure": "a guess, made by putting other elements into another crystal's structure, with its cell estimated from like compounds, by learned potentials and a fit to DFT's volumes"}, "values": {"refractive_index_at_long_wavelengths": 2.08, "electronic_permittivity": 4.33, "refractive_index_at_589_nm": 2.14, "refractive_index_at_589_nm_by_polarisation": {"across c": 2.17, "along c": 2.08}, "birefringence_at_long_wavelengths": 0.072, "birefringence_at_589_nm": 0.088, "abbe_number": 24, "onset_of_direct_absorption_at_1_per_μm_eV": 3.71, "onset_above_band_gap_eV": 0.21, "onset_of_direct_absorption_at_10_per_μm_eV": 4.92, "direct_absorption_at_589_nm_per_μm": 0, "efficiency_of_an_ideal_solar_cell_0.5_μm_thick_by_direct_absorption_percent": 0.5}, "ground_state": {"method": "r²SCAN", "program": "dft", "energy_above_hull_meV_per_atom": 0, "magnetic_order": "none"}, "notes_on_the_results": {"notes": ["Every transition is moved up by 0.50 eV, which makes the least direct gap 3.66 eV, as in HSE06. The band gap in HSE06 is 3.50 eV, and without phonons nothing is absorbed between the two.", "The transition across r²SCAN's least direct gap, at Γ, is allowed: its Kane energy 2|p|²/m is 2.31 eV, as a mean over polarisations (3.5 across c and 0.00 along c). That is summed over the 2 transitions within about 0.03 eV of the lowest.", "Some polarisation reaches 1 per μm at 3.69 eV, and at 4.36 eV all of them do, a spread of 0.67 eV. By axis, it is first reached at 3.69 eV across c and 4.36 eV along c.", "Up to 11 eV, the mean ε₂, smoothed by 0.1 eV, has peaks of 7.0 at 6.6 eV, 5.8 at 7.7 eV and 4.9 at 9.3 eV.", "Spin–orbit coupling, which is left out, narrows the least direct gap by 0.77 eV, and may move the onsets by as much. A solar cell's efficiency could be far from this one."]}, "run_times": {"this_property": ["HSE06 single point with band energies (8 atoms, 64 k-points, bands at 1 k-point): 10 s on 16 vCPUs (AMD EPYC).", "r²SCAN single point with independent-particle optics, 2 runs (8 atoms, 100 k-points): 20 s (1 k-point for the optics, 53 empty bands) and 4.0 min (72 empty bands, k·p interpolation between the k-points) on 4 vCPUs (Intel Xeon).", "Together these used 20 vCPU-minutes."]}}